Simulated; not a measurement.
{"formula": "Tm5Zr3Ni16As12", "space_group": "P-62m", "property": "electric field gradients and quadrupole couplings", "method": {"name": "r²SCAN", "program": "our DFT code", "known_error": "In our tests on 74 crystals, 83 quadrupole couplings of various elements lay typically 10% from the measured ones, and within 25% four times in five, though small ones can be far off."}, "notes": ["The gradients are for atoms at rest. Vzz is the tensor's principal value of largest size. A coupling is the size of eQVzz/h, for the isotope's tabulated quadrupole moment Q (Stone, IAEA, INDC(NDS)-0833, 2021). A site's number counts its element's sites in the structure's order.", "The gradient at Ni1, Ni2, Ni3 and Ni4 is less sure than the known error says. In our repeats of gradients over 0.3 × 10²¹ V/m² that passed our other checks, our DFT code's and VASP's sizes differed by over a quarter at 17 of 48 sites of Ni and 12 of 44 of Ir, against 4% of all others.", "In our tests on five metals of lanthanides with 4f in the core, each relaxed in both codes, our DFT code's and VASP's gradients at atoms other than the lanthanide and Pt differed by up to a quarter, and small ones and their asymmetries by more.", "Any hyperfine field from the 4f moments of Tm is left out.", "The remaining notes are on the crystal's structure and ground state.", "Tm is calculated as trivalent, with its 4f electrons held in the core, so their moment and levels are left out. Its PAW file is pslibrary's, regenerated with an added f projector that was set by agreement with VASP."], "caution": "Some of these results are doubtful; see the notes after them.", "values": {"sites": {"Tm1": {"Vzz_1e21_V_per_m2": null}, "Tm2": {"Vzz_1e21_V_per_m2": null}, "Zr": {"Vzz_1e21_V_per_m2": -4.14, "asymmetry": 0.5, "isotope": "91Zr", "quadrupole_coupling_size_MHz": 17.6, "highest_NQR_line_MHz": 5.06}, "Ni1": {"Vzz_1e21_V_per_m2": 0.43, "asymmetry": 0.0, "isotope": "61Ni", "quadrupole_coupling_size_MHz": 1.7, "highest_NQR_line_MHz": 0.851}, "Ni2": {"Vzz_1e21_V_per_m2": -1.8, "asymmetry": 0.77, "isotope": "61Ni", "quadrupole_coupling_size_MHz": 7.03, "highest_NQR_line_MHz": 3.84}, "Ni3": {"Vzz_1e21_V_per_m2": 1.65, "asymmetry": 0.65, "isotope": "61Ni", "quadrupole_coupling_size_MHz": 6.45, "highest_NQR_line_MHz": 3.44}, "Ni4": {"Vzz_1e21_V_per_m2": 1.57, "asymmetry": 0.9, "isotope": "61Ni", "quadrupole_coupling_size_MHz": 6.17, "highest_NQR_line_MHz": 3.47}, "As1": {"Vzz_1e21_V_per_m2": -8.67, "asymmetry": 0.78, "Vzz_axis": "at right angles to c", "isotope": "75As", "quadrupole_coupling_size_MHz": 65.2, "highest_NQR_line_MHz": 35.7}, "As2": {"Vzz_1e21_V_per_m2": 5.48, "asymmetry": 0.58, "Vzz_axis": "at right angles to c", "isotope": "75As", "quadrupole_coupling_size_MHz": 41.2, "highest_NQR_line_MHz": 21.7}, "As3": {"Vzz_1e21_V_per_m2": 4.41, "asymmetry": 0.07, "Vzz_axis": "at right angles to c", "isotope": "75As", "quadrupole_coupling_size_MHz": 33.2, "highest_NQR_line_MHz": 16.6}}}, "structure": {"cell": {"a": 12.635, "c": 3.877}, "sites": [["Tm", "2c", "1/3", "2/3", 0], ["Tm", "3g", 0.1836, 0, 0.5], ["Zr", "3f", 0.5645, 0, 0], ["Ni", "1a", 0, 0, 0], ["Ni", "3g", 0.7246, 0, 0.5], ["Ni", "6j", 0.1837, 0.8079, 0], ["Ni", "6k", 0.1214, 0.4845, 0.5], ["As", "3f", 0.355, 0, 0], ["As", "3f", 0.8227, 0, 0], ["As", "6k", 0.1738, 0.6944, 0.5]], "relaxed_in": "r²SCAN", "starting_structure": "a calculated one from the Materials Project"}, "ground_state": {"method": "r²SCAN", "program": "our DFT code", "energy_above_hull_meV_per_atom": 0, "magnetic_order_without_4f_moments": "none"}, "notes_on_the_results": {"notes": ["In 10²¹ V/m², Vzz comes out as −1.03 (asymmetry 0.00) at Tm1 and −2.09 (asymmetry 0.57) at Tm2. That isn't given as a value, since the 4f electrons are frozen as a round shell, which leaves out their own gradient.", "By Löwdin's projections, As1's p orbital along the axis of Vzz holds 1.35 electrons, and the two across it 1.32 each on average; As2's p orbital along the axis of Vzz holds 1.29 electrons, and the two across it 1.33 each on average; As3's p orbital along the axis of Vzz holds 1.30 electrons, and the two across it 1.33 each on average. These counts move charge from anions to cations, so they compare only between sites with like neighbours, and to about 0.03 electron. In our tests an imbalance of under 0.2 electron followed the gradient poorly.", "At Zr, Ni1, Ni2, Ni3 and Ni4, a coarser mesh of k-points may change the gradient by up to a quarter, or by 0.04 × 10²¹ V/m² where it is small.", "Where the asymmetry is near 1, Vzz's sign and axis say little."]}, "run_times": {"this_property": ["Our DFT code, r²SCAN single point with electric field gradients, 2 runs (36 atoms): 2.3 min (208 k-points) and 2.5 min (176 k-points) on 16 vCPUs (Intel Xeon).", "Our DFT code, r²SCAN single point (36 atoms, 208 k-points): 4.1 min on 16 vCPUs (Intel Xeon).", "Together these used 2.4 vCPU-hours."]}}